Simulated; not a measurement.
{"formula": "C15H13Cl2NOS", "space_group": "P-1", "property": "Bader charges", "method": {"name": "r²SCAN+rVV10, with Bader's analysis of the density", "program": "our DFT code", "known_error": "In our tests on over 100 crystals, our DFT code's and VASP's mean charges of an element differed by 0.01 e in the median, and by about 0.3 e at most, in perchlorates, where our DFT code's match a calculation with all the electrons."}, "notes": ["Sites are numbered by element in the order of the structure's list, and are given only where an element's atoms differ by 0.05 e or more.", "A Bader charge is not an oxidation state: in a salt it's usually smaller, and in an alloy it also counts how the atoms share the space.", "Our own script averages the atoms' charges, and gives any maximum of the density on a bond between two like atoms of a non-metal or metalloid to those atoms."], "caution": "The crystal's structure or ground state is in some doubt; see the notes after the results.", "values": {"mean_charges_e": {"C": 0.12, "H": 0.05, "O": -1.19, "N": -1.28, "S": 0.38, "Cl": -0.19}, "charges_of_unlike_sites_e": {"C1": 0.08, "C2": 0.99, "C3": -0.14, "C4": 0.05, "C5": -0.06, "C6": -0.05, "C7": -0.05, "C8": 0.36, "C9": 0.0, "C10": -0.04, "C11": -0.12, "C12": 0.33, "C13": -0.03, "C14": 0.49, "C15": -0.03, "H1": 0.06, "H2": 0.04, "H3": 0.12, "H4": 0.03, "H5": 0.05, "H6": 0.03, "H7": 0.04, "H8": 0.04, "H9": 0.06, "H10": 0.07, "H11": 0.03, "H12": 0.05, "H13": 0.06, "Cl1": -0.22, "Cl2": -0.16}, "mean_basin_volumes_Å3": {"C": 9.9, "H": 6.3, "O": 17.6, "N": 11.0, "S": 23.8, "Cl": 29.3}}, "structure": {"cell": {"a": 7.19, "b": 7.838, "c": 13.039, "alpha": 90.97, "beta": 78.8, "gamma": 73.45}, "sites": [["C", "2i", 0.0194, 0.277, 0.4426], ["C", "2i", 0.0675, 0.1313, 0.6093], ["C", "2i", 0.099, 0.365, 0.3655], ["C", "2i", 0.142, 0.2204, 0.517], ["C", "2i", 0.1365, 0.9741, 0.7648], ["C", "2i", 0.159, 0.8287, 0.929], ["C", "2i", 0.2011, 0.0477, 0.6765], ["C", "2i", 0.2318, 0.3474, 0.9398], ["C", "2i", 0.2495, 0.8992, 0.8411], ["C", "2i", 0.2561, 0.7605, 0.0073], ["C", "2i", 0.3142, 0.27, 0.4909], ["C", "2i", 0.4547, 0.6325, 0.1715], ["C", "2i", 0.447, 0.8997, 0.8368], ["C", "2i", 0.4561, 0.7559, 1.0006], ["C", "2i", 0.4526, 0.1695, 0.0867], ["H", "2i", -0.0181, 0.9748, 0.7808], ["H", "2i", 0.0057, 0.8311, 0.9355], ["H", "2i", 0.1217, 0.7492, 0.5518], ["H", "2i", 0.1614, 0.3834, 1.0223], ["H", "2i", 0.1792, 0.7085, 0.0735], ["H", "2i", 0.173, 0.4606, 0.8963], ["H", "2i", 0.193, 0.2314, 0.9127], ["H", "2i", 0.3034, 0.1615, 0.092], ["H", "2i", 0.354, 0.0476, 0.6554], ["H", "2i", 0.3251, 0.7409, 0.2101], ["H", "2i", 0.4076, 0.5144, 0.1574], ["H", "2i", 0.4436, 0.3996, 0.775], ["H", "2i", 0.478, 0.0413, 0.227], ["O", "2i", 0.1087, 0.8664, 0.374], ["N", "2i", 0.4437, 0.316, 0.925], ["S", "2i", 0.3257, 0.3842, 0.3797], ["Cl", "2i", 0.0036, 0.5448, 0.7366], ["Cl", "2i", 0.489, 0.759, 0.4488]], "relaxed_in": "r²SCAN+rVV10", "starting_structure": "a measured one from the Crystallography Open Database"}, "ground_state": {"method": "r²SCAN+rVV10", "program": "our DFT code", "energy_above_hull_meV_per_atom": 274, "magnetic_order": "none"}, "notes_on_the_results": {"notes": ["The remaining notes are on the crystal's structure and ground state.", "Its volume ends 8% smaller than in the measured structure from which it began. The calculation leaves out thermal and zero-point expansion.", "In our tests on crystals of molecules, so narrow a gap in r²SCAN+rVV10 was typically 25 to 40% narrower than HSE06's, which may itself be too narrow."]}, "run_times": {"this_property": ["Our DFT code, r²SCAN+rVV10 single point with Bader charges (66 atoms, 72 k-points): 45 s on 16 vCPUs (AMD EPYC)."]}}